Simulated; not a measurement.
{"formula": "La2(SO4)3", "space_group": "R-3c", "property": "effective masses", "method": {"name": "r²SCAN without spin–orbit coupling or phonons, as the bare bands' conductivity masses, averaged over each edge's carriers at 300 K", "program": "The DFT code and BoltzTraP2 26.3.1"}, "notes": ["A carrier's mass is the harmonic mean over directions.", "The distance to the next band is the least at one k-point, among the states within 0.1 eV of the edge.", "A density-of-states mass gives the effective density of states at 300 K, and can lie under the conductivity mass where a band isn't parabolic.", "Values are capped at 50 mₑ. A heavier mass is only rough, and the interpolation's noise can make it far too light.", "Coordinates of k are in the reciprocal axes of the conventional cell.", "The remaining notes are on the crystal's structure and ground state.", "The gap in r²SCAN is typically 20 to 30% too narrow, by our tests."], "caution": "Some of these results are doubtful; see the notes after them.", "values": {"electron_mass_mₑ": "over 50", "electron_masses_by_direction_mₑ": {"in the ab plane": "over 50", "along c": "over 50"}, "electron_density_of_states_mass_mₑ": 45, "effective_density_of_conduction_states_at_300_K_per_cm3": 7.5e+21, "conduction_bottom_at": "Γ", "distance_to_the_next_conduction_band_eV": 0.0, "hole_mass_mₑ": 9.4, "hole_masses_by_direction_mₑ": {"in the ab plane": 10, "along c": 8.5}, "hole_density_of_states_mass_mₑ": 15, "effective_density_of_valence_states_at_300_K_per_cm3": 1.5e+21, "valence_top_at": "zone-boundary point k = (0, 0.5, 1)", "distance_to_the_next_valence_band_eV": 0.0}, "structure": {"cell": {"a": 9.681, "c": 24.652}, "sites": [["La", "12c", 0, 0, 0.1412], ["S", "18e", 0.2809, 0, 0.25], ["O", "36f", 0.0351, 0.2266, 0.9091], ["O", "36f", 0.0233, 0.2053, 0.2016]], "relaxed_in": "r²SCAN", "starting_structure": "a calculated one from the Materials Project"}, "ground_state": {"method": "r²SCAN", "program": "dft", "energy_above_hull_meV_per_atom": 42, "magnetic_order": "none"}, "notes_on_the_results": {"notes": ["The conduction band comes within 0.02 eV of its bottom at the zone-boundary point k = (0, 0.5, 1) too.", "Electrons, whose edge lies at Γ: 610 mₑ in the ab plane and 380 along c, with a harmonic mean of 510. Their band comes within 0.02 eV of that edge at the zone-boundary point k = (0, 0.5, 1), where the gap counts as direct. Their density-of-states mass, with all bands and valleys, is 44.6 mₑ. At the edge's own wavevector, the next band lies 0.02 eV higher. Among the states within 0.1 eV of the edge, that vertical distance falls to zero.", "HSE06 puts a band edge in another valley, so the masses may differ from these.", "The interpolation failed our checks on a uniform k-mesh of 108 points, so these masses are from one of 216, with any finer points near the band edges.", "The remaining notes are on the crystal's structure and ground state.", "The crystal lies 42 meV per atom above another structure of this formula, one built by analogy with a form of Pr₂S₃O₁₂, in space group C2/c."], "on_the_method": {"known_error": "We have no test on bands as narrow as its electrons' and holes', whose masses depend strongly on the functional, and whose real carriers often hop as small polarons."}}, "run_times": {"this_property": ["r²SCAN single point with band energies, 12 runs (34 atoms, 16 k-points): from 11 s (bands at 16 k-points) to 78 s (bands at 320 k-points) on 16 vCPUs (AMD EPYC), summing to 8.3 min.", "r²SCAN single point with band energies, 2 runs (34 atoms, 16 k-points, bands at 1 k-point): 14 to 15 s each on 4 vCPUs (AMD EPYC).", "BoltzTraP2, band interpolation and Boltzmann transport, 2 runs (34 atoms, 44 bands): 7 s (156 irreducible k-points) and 42 s (778 irreducible k-points) on 4 vCPUs (AMD EPYC).", "Together these used 2.3 vCPU-hours."]}}